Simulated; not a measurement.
{"formula": "Ca2MgPd4Sn3", "space_group": "P-4m2", "property": "electric field gradients and quadrupole couplings", "method": {"name": "r²SCAN", "program": "our DFT code", "known_error": "In our tests on 74 crystals, 83 quadrupole couplings of various elements lay typically 10% from the measured ones, and within 25% four times in five, though small ones can be far off."}, "notes": ["The gradients are for atoms at rest. Vzz is the tensor's principal value of largest size. A coupling is the size of eQVzz/h, for the isotope's tabulated quadrupole moment Q (Stone, IAEA, INDC(NDS)-0833, 2021). A site's number counts its element's sites in the structure's order.", "Spin–orbit coupling is left out, which can move the gradients at and beside Sn. In our tests it moved some heavy elements' by next to nothing, and Bi's in Bi₂Se₃ by over half."], "caution": "Some of these results are doubtful; see the notes after them.", "structure": {"cell": {"a": 4.445, "c": 11.089}, "sites": [["Ca", "2g", 0, 0.5, 0.2578], ["Mg", "1a", 0, 0, 0], ["Pd", "1c", 0.5, 0.5, 0.5], ["Pd", "1d", 0, 0, 0.5], ["Pd", "2g", 0, 0.5, 0.8647], ["Sn", "1b", 0.5, 0.5, 0], ["Sn", "2g", 0, 0.5, 0.6299]], "relaxed_in": "r²SCAN", "starting_structure": "a calculated one from the Alexandria database"}, "values": {"sites": {"Ca": {"Vzz_1e21_V_per_m2": 0.73, "asymmetry": 0.2, "isotope": "43Ca", "quadrupole_coupling_size_MHz": 0.722, "highest_NQR_line_MHz": 0.154}, "Mg": {"Vzz_1e21_V_per_m2": 0.62, "asymmetry": 0.0, "Vzz_axis": "along c", "isotope": "25Mg", "quadrupole_coupling_size_MHz": 2.98, "highest_NQR_line_MHz": 0.895}, "Pd1": {"Vzz_1e21_V_per_m2": 2.43, "asymmetry": 0.0, "isotope": "105Pd", "quadrupole_coupling_size_MHz": 38.8, "highest_NQR_line_MHz": 11.6}, "Pd2": {"Vzz_1e21_V_per_m2": 2.83, "asymmetry": 0.0, "isotope": "105Pd", "quadrupole_coupling_size_MHz": 45.1, "highest_NQR_line_MHz": 13.5}, "Pd3": {"Vzz_1e21_V_per_m2": 7.76, "asymmetry": 0.3, "isotope": "105Pd", "quadrupole_coupling_size_MHz": 124, "highest_NQR_line_MHz": 36.5}, "Sn1": {"Vzz_1e21_V_per_m2": -2.47, "asymmetry": 0.0}, "Sn2": {"Vzz_1e21_V_per_m2": -2.13, "asymmetry": 0.63}}}, "ground_state": {"method": "r²SCAN", "program": "our DFT code", "energy_above_hull_meV_per_atom": 62, "magnetic_order": "none"}, "notes_on_the_results": {"notes": ["The gradient at Pd1, Pd2 and Pd3 is what is left of large parts that cancel. In our repeats of gradients over 0.3 × 10²¹ V/m² that passed our other checks, our DFT code's and VASP's sizes differed by over a quarter at 3 of 36 sites of Pd and 12 of 55 of Pt.", "At Ca, Pd1, Pd2, Pd3, Sn1 and Sn2, a coarser mesh of k-points may change the gradient by up to a quarter, or by 0.04 × 10²¹ V/m² where it is small."]}, "run_times": {"this_property": ["Our DFT code, r²SCAN single point with electric field gradients (10 atoms, 1,690 k-points): 14 s on 16 vCPUs (AMD EPYC).", "Our DFT code, r²SCAN single point with electric field gradients (10 atoms, 784 k-points): 70 s on 4 vCPUs (Intel Xeon).", "Together these used 8.4 vCPU-minutes."]}}